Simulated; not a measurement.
{"formula": "Tm10Mn13C18", "space_group": "I-43m", "property": "magnetic ground state among collinear orders", "method": {"name": "r²SCAN", "program": "our DFT code", "known_error": "On metals of V to Ni other than oxides and halides in our tests, it told rightly whether a magnet has a net moment or is an antiferromagnet in 82 of 96, made strong magnets' net moments 14% too large on average, and gave moments to 13 of 22 that have no magnetic order. Its competing phases and elements may have used any of our builds. Put on one zero, their energies agreed within 0.13 meV per atom in nine of ten, but about one magnetic run in fifty ended in another state."}, "notes": ["The moments are spins alone, and a site's is that within a sphere whose radius is about 0.4 of its atom's shortest bond.", "A label such as Mn1 counts that element's sites, in the structure's order.", "Tm is calculated as trivalent, with its 4f electrons held in the core, so their moment and levels are left out. Its PAW file is pslibrary's, regenerated with an added f projector that was set by agreement with VASP.", "Plain r²SCAN's moments in the antiferromagnetic metals that we tested were about right where the measured ones are large, but 1 to 2 μB too high where those are about 2 μB or less. Plain r²SCAN also gives moments, small or large, to many metals that have no magnetic order."], "caution": "Some of these results are doubtful; see the notes after them.", "values": {"magnetic_order_without_4f_moments": "antiferromagnetic", "kind_of_order_is_decided_in_this_method": false, "net_moment_without_4f_moments_μB_per_formula_unit": 0.0, "site_moments_without_4f_moments_μB": {"Mn1": [4.13, -4.13], "Mn2": {"from": -1.76, "to": 1.76}, "C2": [0.13, -0.13, 0.03, -0.03]}, "list_of_orders": [{"order": "the ground state's order (spins opposed in all of the Mn2–Mn2 pairs at 2.14 Å, 2/3 at 2.54 Å, 2/3 at 4.97 Å and none at 6.96 Å)", "energy_meV_per_magnetic_atom": -71}, {"order": "spins opposed in all of the Mn2–Mn2 pairs at 2.14 Å, 2/3 at 2.54 Å, 2/3 at 4.97 Å and half at 6.96 Å", "energy_meV_per_magnetic_atom": -68}, {"order": "parallel spins on Mn1 and Mn2 with the smaller Mn2 opposed", "energy_meV_per_magnetic_atom": -62}, {"order": "parallel spins on Mn1 with Mn2 opposed (0.9 to 4.0 μB on Mn)", "energy_meV_per_magnetic_atom": -59}, {"order": "parallel spins (0.2 to 3.9 μB on Mn)", "energy_meV_per_magnetic_atom": 0}]}, "structure": {"cell": {"a": 10.031}, "sites": [["Tm", "8c", 0.2059, 0.2059, 0.2059], ["Tm", "12d", 0.25, 0.5, 0], ["Mn", "2a", 0, 0, 0], ["Mn", "24g", 0.0786, 0.0786, 0.7385], ["C", "12e", 0.4314, 0, 0], ["C", "24g", 0.2401, 0.2401, 0.4627]], "relaxed_in": "r²SCAN", "starting_structure": "a calculated one from the Materials Project"}, "ground_state": {"method": "r²SCAN", "program": "our DFT code", "energy_above_hull_meV_per_atom": 0}, "notes_on_the_results": {"notes": ["By their coarse meshes of k-points, the list's energies can be several meV off.", "The magnetic order is undecided, since the orders that were compared may have ended in different structures or states. The values are for the one that ends lowest. Spins are opposed in all of the Mn2–Mn2 pairs at 2.23 Å and in 2/3 at 2.59 Å.", "This is the lowest state found from 47 collinear starts. The list's distances and energies, per Mn, are from rougher runs with fewer k-points, on the structure relaxed from parallel spins. With the two compared states relaxed and with the full k-points, this state lies 80 meV per Mn below the state whose large Mn spins are parallel. The list leaves out further states, from −57 up.", "In its magnetic order, a distortion shifts atoms by up to 0.04 Å, which is averaged out in the structure that is given.", "The spins lie far apart for so large a coupling. So the final difference probably comes from a distortion or a state that only one of the orders reached."]}}